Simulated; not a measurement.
{"formula": "Li2TaNbO6", "space_group": "R3", "property": "surface energy and band edges", "of": {"face": "(0 2 -2 1)", "terminations": ["half a plane of TaO2, with LiO at 0.63 Å beneath it as cut", "half a plane of TaO2, with LiO at 0.47 Å beneath it as cut"]}, "method": {"name": "r²SCAN on a slab", "program": "dft"}, "notes": ["The cut leaves half of one plane on each side, and a face that ends in a whole plane can have very different values.", "The slab's two sides differ, so its energy and stress are their means, and any pair of numbers is in the order of the terminations.", "The slab is bare and stoichiometric. A learned potential (PET-OMat) chose its cut.", "The values leave out spin–orbit coupling.", "The remaining notes are on the crystal's structure and ground state.", "In a wide-gap oxide of Ti, V, Nb, Ta, Mo or W, the gap in r²SCAN is typically 0 to 15% below the measured edge of absorption, by our tests."], "caution": "Some of these results are doubtful; see the notes after them.", "structure": {"cell": {"a": 5.136, "c": 13.84}, "sites": [["Li", "3a", 0, 0, 0], ["Li", "3a", 0, 0, 0.4965], ["Ta", "3a", 0, 0, 0.7152], ["Nb", "3a", 0, 0, 0.2159], ["O", "9b", 0.0456, 0.3437, 0.7814], ["O", "9b", 0.0466, 0.7029, 0.2817]], "relaxed_in": "r²SCAN", "starting_structure": "an ordered model of a disordered alloy, made by putting other elements into a structure from the Materials Project or the Crystallography Open Database and relaxing it with the learned potential PET-OMat", "slab": {"atoms": 160, "thickness_A": 17.6, "surface_cell": {"a": 5.14, "b": 18.69, "gamma": 90.0}}}, "values": {"mean_surface_energy_J_per_m2": null, "ionisation_energy_eV": null, "electron_affinity_eV": null}, "ground_state": {"method": "r²SCAN", "program": "dft", "energy_above_hull_meV_per_atom": 2, "magnetic_order": "none"}, "notes_on_the_results": {"notes": ["As cut, the slab has an electric field inside, from a polar cut or from charge that passes between its sides, and it wasn't relaxed. Another termination of this face needn't have one. Such a field tilts a slab's levels, and makes its energy depend on its thickness. So its figures are unreliable, and none is given as a value.", "The cut breaks 12.5 Li–O (2.03 to 2.27 Å), 6.3 Nb–O (1.89 to 2.11 Å) and 4.2 Ta–O (1.90 to 2.10 Å) bonds per nm², for the two new faces together."], "on_the_method": {"known_error": "None applies, since it gives no value."}}, "run_times": {"this_property": ["The learned potential PET-OMat, first guess at the structure, which DFT may not use (10 atoms): 8 s on 4 vCPUs (AMD EPYC).", "The learned potential PET-OMat, screening and relaxations of candidate slabs, 6 runs (at most 128 atoms): from 1.8 min (1 face) to 10 min (14 faces) on 16 vCPUs, summing to 22 min.", "r²SCAN single point, 21 runs: from 9 s (20 atoms, 88 k-points) to 7.5 min (160 atoms, 33 k-points, cell with vacuum) on 16 vCPUs (AMD EPYC), summing to 29 min.", "r²SCAN single point, 7 runs: from 5 s (10 atoms, 120 k-points) to 35 s (40 atoms, 6 k-points, cell with vacuum) on 4 vCPUs (AMD EPYC), summing to 79 s.", "r²SCAN relaxation in a fixed cell, 4 runs (cell with vacuum): from 35 s (40 atoms, 9 k-points, 9 steps) to 3.0 min (110 atoms, 8 k-points, 15 steps) on 16 vCPUs (AMD EPYC), summing to 5.0 min.", "r²SCAN single point with band energies, 2 runs (cell with vacuum): 52 s (60 atoms, 12 k-points, bands at 29 k-points) and 2.0 min (110 atoms, 8 k-points, bands at 22 k-points) on 16 vCPUs (AMD EPYC).", "r²SCAN single point with band energies (10 atoms, 4×4×4 k-mesh, bands at 1 k-point): 3 s on 4 vCPUs (AMD EPYC).", "HSE06 single point with band energies (10 atoms, 4×4×4 k-mesh, bands at 6 k-points): 14 s on 16 vCPUs (AMD EPYC).", "HSE06 single point, 2 runs (cell with vacuum): 6.4 min (40 atoms, 6 k-points) and 7.9 min (70 atoms, 3 k-points) on 16 vCPUs (AMD EPYC).", "Together these used 20 vCPU-hours.", "These runs were for 7 cuts of its faces together."]}}